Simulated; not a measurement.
{"formula": "Zr2BCl2", "space_group": "R-3m", "property": "Bader charges", "method": {"name": "r²SCAN+rVV10, with Bader's analysis of the density", "program": "our DFT code", "known_error": "In our tests on over 100 crystals, our DFT code's and VASP's mean charges of an element differed by 0.01 e in the median, and by about 0.3 e at most, in perchlorates, where our DFT code's match a calculation with all the electrons."}, "notes": ["A Bader charge is not an oxidation state: in a salt it's usually smaller, and in an alloy it also counts how the atoms share the space.", "Our own script averages the atoms' charges, and gives any maximum of the density on a bond between two like atoms of a non-metal or metalloid to those atoms.", "Electrons between the atoms, as in an electride, count as an atom's unless the density has a maximum there."], "structure": {"cell": {"a": 3.501, "c": 27.117}, "sites": [["Zr", "6c", 0, 0, 0.3807], ["B", "3a", 0, 0, 0], ["Cl", "6c", 0, 0, 0.2221]], "relaxed_in": "r²SCAN+rVV10", "starting_structure": "a calculated one from the Alexandria database"}, "values": {"mean_charges_e": {"Zr": 1.8, "B": -2.14, "Cl": -0.73}, "mean_basin_volumes_Å3": {"Zr": 13.2, "B": 17.1, "Cl": 26.2}}, "ground_state": {"method": "r²SCAN+rVV10", "program": "our DFT code", "energy_above_hull_meV_per_atom": 0, "magnetic_order": "none"}, "run_times": {"this_property": ["Our DFT code, r²SCAN+rVV10 single point with Bader charges (5 atoms, 1,024 k-points): 17 s on 4 vCPUs (Intel Xeon)."]}}